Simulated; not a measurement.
{"what": "The least recoil energy that knocks O off a surface, as in sputtering and in the ion step of plasma atomic layer etching", "surface": "chlorinated monoclinic HfO₂(-111), with 2.3 terminal Cl and 6.9 bridging Cl per nm²", "kick": "It's given to the O atom, 25° from the outward normal, towards one azimuth that was drawn at random from those with no atom straight ahead.", "series": "Other records change the material, its ending, the modifier, its coverage, the kicked atoms or the angle.", "method": "Born–Oppenheimer molecular dynamics in plane-wave PAW DFT, with r²SCAN in VASP, a cutoff of 400 eV and no dipole correction. It has Γ alone, Gaussian smearing of 0.08 eV, whose free energy it follows, and the PAW files Cl, Hf_pv and O.", "search": "The kicked atoms are given one common velocity, and the rest start still, at 0 K. Velocity Verlet moves them on VASP's forces, with no thermostat and a time step that keeps each move under about 0.1 Å. As bonds stretch, the electrons are solved again from spin-polarised starts, and a lower state is taken. A trial near the threshold then goes back to about where that state became the lower. The energy that it still gains is added to the outward motion of the kicked atoms and their ligands. A trial ends once the leading atom has turned back, or has come clear, with whatever it carries, by 2.5 Å more than the covalent radii's sum and at least 4 Å, or by 0.8 Å less once it's over the whole slab and pulled by under 0.2 eV/Å. One that does neither in 1.6 ps or 700 steps, or that nears the slab's next image, counts as not leaving. One that is clear counts as leaving if it has energy to spare. That is its kinetic energy along the normal, less the binding that remains and the numerical drift of the total energy, of which a hot molecule, or one with atoms that weren't kicked, is charged only its rise's share. The binding comes from the slab and the fragment calculated apart, each neutral and as it stands. Kicks are tried until one that takes it off and one that doesn't lie within 6%. That assumes that a stronger kick never does less, which can fail where the atom runs into others or can take them with it. Where that seemed likely, a weaker kick was tried too.", "limits": "This is one site and one direction, and counts only the first flight. What leaves is taken to be neutral, and the electrons stay in their lowest state that was found. Their total spin is free to change, which a real flight may be too quick for, and would then cost more. There are no vibrations, which would spread the threshold, and no spin–orbit coupling, which would lower it for a heavy open-shell atom. It isn't the ion energy at which sputtering begins, since an ion passes on only part of its energy, and that has to be turned outwards.", "check_against_measurements": "Three thresholds in r²SCAN were checked against electron-beam damage. A threshold's largest part is the energy to free an atom, which was checked by 24 elements' cohesive energies, without zero-point or spin–orbit terms. In r²SCAN those are a mean of 0.36 eV (6%) off, and the differences between elements 0.51 eV (25%), of which 94% have the right sign. The three thresholds meet the marks that were set beforehand, and those differences miss theirs, of 20%. Neither check has a surface of this sort, so it's unchecked.", "slab": "Hf₃₆Cl₂₄O₆₀, over 131 Å². The slab was cut from the bulk crystal, with 3 trilayers, of which the lowest is held. Some of the top layer's O were each exchanged for two Cl, at places that were sought with the learned potential PET-MAD and ranked in r²SCAN+rVV10. Its back has the same ending, which is held too. Its Cl are crowded, as close as about 3 Å, so taking one off also releases strain. Its lattice is r²SCAN+rVV10's, from our DFT code. Its free atoms were relaxed in r²SCAN in VASP, to a largest force of 0.03 eV/Å.", "threshold_in_r²SCAN": {"eV": 11.3, "between_eV": [11.14, 11.75], "found": "where the spare energy vanishes, by interpolation", "the_O_leaves_just_above_it_as": "O", "ratio_to_the_frozen_removal_energy": 1.23}, "the_kicked_atoms": {"about": "In r²SCAN, before the kick. Bonds are judged by distance, up to 1.25 times the covalent radii's sum, but none is counted between a compound's cations, and only one for an H on a non-metal. Bader's charges scatter by about 0.1 e between like atoms.", "kicked_mass_Da": 16.0, "depth_of_the_O_under_the_highest_atom_Å": 2.2, "bonds_to_the_rest_Å": {"O–Hf": [2.02, 2.03, 2.04]}, "in_the_way": "Going straight, a kicked O would pass 1.96 Å from Cl 117. They're 3.01 Å apart at rest, and their covalent radii sum to 1.68.", "Bader_charges_e": {"the_kicked_O": -1.25, "mean_of_the_atoms_that_hold_it": {"Hf": 2.57}}, "the_slab's_gap_on_these_k_points_eV": 3.66}, "frozen_removal_energy": {"about": "The energy to take the kicked atoms far away with every atom frozen, theirs and the slab's, as single points on the r²SCAN structure. The slab and the free atoms are each neutral, and each the lowest that a few starting spins led to. The other methods start from r²SCAN's electronic states, and only rVV10 has long-range dispersion. Nothing relaxes, so it's more than a desorption energy.", "eV": {"r²SCAN": 9.23, "r²SCAN+rVV10": 9.35, "PBEsol": 9.5, "RPBE": 8.32, "HSE06": 8.88}, "the_methods": "agree that it costs energy", "spread_eV": 1.18, "spread_%_of_r²SCAN's": 12.7, "moments_in_r²SCAN_μB": {"free O": 2, "the slab that is left": 0.0}}, "trials_in_r²SCAN": [{"kick_eV": 11.14, "outcome": "O comes clear, but would fall back", "after_fs": 358, "steps_calculated": 139, "highest_rise_Å": 4.82, "kinetic_energy_along_the_normal_eV": 0.05, "binding_that_remains_eV": 0.05, "spare_eV": -0.25, "gained_by_changes_of_spin_state_eV": 0.28, "drift_of_the_total_energy_%_of_the_kick": 2.3}, {"kick_eV": 11.75, "outcome": "O leaves", "after_fs": 107, "steps_calculated": 61, "highest_rise_Å": 4.66, "kinetic_energy_along_the_normal_eV": 0.79, "binding_that_remains_eV": 0.05, "spare_eV": 0.61, "gained_by_changes_of_spin_state_eV": 0.02, "drift_of_the_total_energy_%_of_the_kick": 1.1}, {"kick_eV": 14.59, "outcome": "O leaves", "after_fs": 60, "steps_calculated": 61, "highest_rise_Å": 4.61, "kinetic_energy_along_the_normal_eV": 3.75, "binding_that_remains_eV": 0.04, "spare_eV": 3.59, "gained_by_changes_of_spin_state_eV": 0.1, "drift_of_the_total_energy_%_of_the_kick": 0.8}], "the_slowest_flight_that_left": {"about": "In r²SCAN, after the kick of 11.75 eV. The rise, the kinetic energy and the pull are along the normal, for the centre of mass of the kicked atoms with any ligands that hung on them, less any that have broken away. Their moment is that within the PAW spheres, which hold only part of it.", "columns": ["fs", "rise_Å", "kinetic_energy_eV", "the_cell's_potential_energy_eV", "pull_back_eV_per_Å", "moment_μB"], "rows": [[5.37, 0.57, 8.54, 1.38, 4.36, 0.0], [10.55, 1.05, 5.53, 4.7, 7.79, 0.0], [17.28, 1.51, 2.93, 7.45, 3.37, 0.71], [27.72, 2.03, 1.52, 9.05, 1.79, 0.96], [42.41, 2.58, 0.98, 9.72, 0.34, 1.23], [54.99, 3.0, 0.9, 10.08, 0.13, 1.39], [70.94, 3.52, 0.86, 10.19, 0.05, 1.5], [87.39, 4.05, 0.82, 10.24, 0.02, 1.54], [104.11, 4.57, 0.8, 10.25, 0.04, 1.56]], "hardest_pull_eV_per_Å": 8.12, "at_a_rise_of_Å": 1.2, "as_O_comes_clear": {"angle_from_the_normal_deg": 14, "kinetic_energy_of_its_sideways_motion_eV": 0.05, "kinetic_energy_of_the_slab_eV": 0.81, "largest_move_of_an_atom_of_the_slab_Å": 0.62}}, "least_energy_of_a_particle_that_could_give_the_kick": {"about": "By the kinematics of one elastic head-on collision, from the r²SCAN threshold. They hold only for one direct hit from behind the atom, as by an electron that has crossed a thin foil, and aren't thresholds for a plasma's ions.", "an_ion_eV": {"He": 17.7, "Ne": 11.5, "Ar": 13.9, "Kr": 21.0, "Xe": 29.2}, "an_electron_keV": 76.7}, "tests_of_the_method": {"The frozen removal energy in r²SCAN on a shifted 2×2 mesh": {"eV": 9.25, "difference_eV": 0.02, "difference_%": 0.2}, "The frozen removal energy in r²SCAN with harder or semicore PAW files at 600 eV": {"eV": 9.12, "difference_eV": -0.12, "difference_%": -1.2}}, "structure": {"about": "In Å, with atoms counted from 0.", "cell": [[11.87, 0.0, 0.0], [-4.945, 11.033, 0.0], [0.0, 0.0, 25.3]], "symbols": ["Cl", "Cl", "Cl", "Cl", "Cl", "Cl", "Cl", "Cl", "Cl", "Cl", "Cl", "Cl", "Hf", "Hf", "Hf", "O", "O", "O", "Hf", "Hf", "Hf", "O", "O", "O", "Hf", "Hf", "Hf", "O", "O", "O", "Hf", "Hf", "Hf", "O", "O", "O", "O", "O", "O", "O", "O", "O", "O", "O", "O", "O", "O", "O", "O", "O", "O", "Hf", "Hf", "Hf", "O", "O", "O", "Hf", "Hf", "Hf", "Hf", "Hf", "Hf", "O", "O", "O", "Hf", "Hf", "Hf", "O", "O", "O", "O", "O", "O", "O", "O", "O", "O", "O", "O", "O", "O", "O", "O", "O", "O", "Hf", "Hf", "Hf", "O", "O", "O", "Hf", "Hf", "Hf", "O", "O", "O", "Hf", "Hf", "Hf", "O", "O", "O", "Hf", "Hf", "Hf", "Cl", "Cl", "Cl", "Cl", "Cl", "Cl", "Cl", "Cl", "Cl", "Cl", "Cl", "Cl"], "positions": [[5.172, 9.465, 2.0], [4.512, 2.11, 2.0], [-1.092, 5.788, 2.001], [5.913, 6.187, 2.468], [-0.351, 2.509, 2.469], [0.31, 9.863, 2.469], [7.944, 3.608, 2.684], [-3.265, 10.963, 2.684], [2.34, 7.286, 2.684], [-3.322, 7.982, 2.99], [2.283, 4.305, 2.99], [7.888, 0.628, 2.99], [3.989, 6.012, 4.177], [9.594, 2.335, 4.177], [-1.616, 9.69, 4.177], [4.785, 4.146, 4.191], [10.39, 0.469, 4.192], [-0.821, 7.824, 4.192], [3.752, 2.41, 4.281], [4.412, 9.765, 4.281], [-1.853, 6.087, 4.281], [4.139, 0.48, 4.472], [4.799, 7.835, 4.473], [-1.466, 4.158, 4.473], [6.784, 7.429, 4.666], [0.519, 3.752, 4.666], [6.124, 0.074, 4.667], [2.44, 9.406, 4.759], [1.78, 2.051, 4.759], [8.045, 5.728, 4.76], [1.112, 7.775, 4.874], [6.717, 4.098, 4.874], [0.452, 0.42, 4.874], [0.29, 5.77, 5.122], [6.556, 9.447, 5.122], [5.896, 2.092, 5.122], [-0.585, 2.196, 5.509], [5.68, 5.873, 5.509], [0.076, 9.551, 5.509], [2.778, 6.569, 5.671], [8.383, 2.891, 5.671], [-2.828, 10.246, 5.671], [3.759, 2.913, 6.388], [4.419, 10.268, 6.388], [-1.846, 6.59, 6.388], [7.28, 7.544, 6.746], [1.015, 3.867, 6.746], [6.62, 0.189, 6.746], [0.235, 0.289, 6.978], [0.895, 7.644, 6.978], [6.5, 3.966, 6.978], [5.435, 2.033, 7.279], [6.095, 9.388, 7.279], [-0.17, 5.71, 7.279], [-1.411, 4.086, 7.462], [4.194, 0.408, 7.462], [4.854, 7.763, 7.463], [0.386, 9.67, 7.616], [5.991, 5.993, 7.616], [-0.275, 2.315, 7.616], [2.926, 7.151, 7.663], [8.531, 3.473, 7.663], [-2.679, 10.828, 7.663], [4.065, 5.369, 7.818], [-1.54, 9.046, 7.818], [9.67, 1.691, 7.818], [2.829, 3.737, 7.979], [8.434, 0.059, 7.979], [-2.776, 7.414, 7.979], [1.752, 1.819, 8.292], [8.017, 5.497, 8.292], [2.412, 9.174, 8.292], [-3.972, 9.262, 8.51], [1.633, 5.585, 8.51], [7.238, 1.907, 8.51], [4.501, 2.855, 8.872], [5.162, 10.21, 8.872], [-1.104, 6.532, 8.873], [0.526, 10.232, 9.638], [6.131, 6.555, 9.638], [-0.135, 2.877, 9.638], [-2.377, 10.934, 9.743], [8.834, 3.579, 9.744], [3.228, 7.256, 9.743], [-3.237, 7.356, 10.138], [2.368, 3.678, 10.138], [7.974, 0.001, 10.138], [2.203, 9.029, 10.4], [7.808, 5.352, 10.4], [1.543, 1.674, 10.4], [6.471, 3.735, 10.518], [0.866, 7.412, 10.519], [0.206, 0.057, 10.519], [-3.482, 9.379, 10.56], [2.123, 5.701, 10.559], [7.728, 2.024, 10.56], [4.098, 5.297, 10.821], [9.703, 1.619, 10.821], [-1.507, 8.975, 10.821], [4.493, 3.368, 10.985], [5.153, 10.723, 10.985], [-1.113, 7.045, 10.985], [3.465, 1.625, 11.084], [4.125, 8.98, 11.084], [-2.141, 5.302, 11.085], [-0.704, 10.792, 11.123], [4.901, 7.115, 11.123], [-1.364, 3.437, 11.123], [6.64, 8.822, 12.243], [0.375, 5.144, 12.243], [5.98, 1.467, 12.243], [0.315, 2.178, 12.59], [0.975, 9.534, 12.59], [6.58, 5.856, 12.59], [-2.61, 10.618, 12.807], [2.995, 6.941, 12.807], [8.6, 3.263, 12.808], [3.791, 3.652, 13.28], [-1.811, 7.33, 13.281], [4.452, 11.007, 13.28]], "held_atoms": [0, 1, 2, 3, 4, 5, 6, 7, 8, 9, 10, 11, 12, 13, 14, 15, 16, 17, 18, 19, 20, 21, 22, 23, 24, 25, 26, 27, 28, 29, 30, 31, 32, 33, 34, 35, 36, 37, 38, 39, 40, 41], "kicked_atoms": [102], "direction_of_the_kick": [-0.371, 0.202, 0.906], "moves_of_over_0.2_Å_by_the_end_of_the_trial_at_11.75_eV": {"O 85": [0.0, -0.05, 0.24], "O 102": [-1.73, 0.78, 4.66], "Cl 110": [-0.24, 0.02, 0.0], "Cl 111": [-0.31, -0.29, 0.29], "Cl 116": [-0.19, -0.09, -0.09], "Cl 117": [0.53, 0.31, 0.08]}}, "run_times": ["r²SCAN relaxation in VASP (120 atoms): 1,128 s on 32 vCPUs (AMD EPYC).", "single point in VASP (r²SCAN), 9 runs (119 to 120 atoms): 141 to 1,252 s each on 32 vCPUs (AMD EPYC, Intel Xeon).", "single points of a free atom or molecule in VASP, in several spin states (r²SCAN), 2 runs (1 atoms): 37 to 46 s each on 16 vCPUs (AMD EPYC).", "a leg of a r²SCAN trajectory in VASP, 14 runs (120 atoms): 1,766 to 5,749 s each on 32 vCPUs (AMD EPYC, Intel Xeon).", "single points in VASP (r²SCAN, r²SCAN+rVV10, PBEsol, RPBE), 2 runs (119 to 120 atoms): 327 to 394 s each on 32 vCPUs (AMD EPYC, Intel Xeon).", "single points of a free atom or molecule in VASP, in several spin states (r²SCAN, r²SCAN+rVV10, PBEsol, RPBE) (1 atoms): 45 s on 16 vCPUs (AMD EPYC).", "r²SCAN single point in VASP, with Bader's charges by critic2 (120 atoms): 164 s on 32 vCPUs (AMD EPYC).", "single points in VASP (r²SCAN, HSE06), 2 runs (119 to 120 atoms): 1,185 to 1,320 s each on 32 vCPUs (AMD EPYC).", "single points of a free atom or molecule in VASP, in several spin states (r²SCAN, HSE06) (1 atoms): 55 s on 16 vCPUs (AMD EPYC)."]}